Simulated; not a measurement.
{"formula": "MgAlB4", "space_group": "Immm", "property": "optical response and colour of a metal", "method": {"name": "r²SCAN", "program": "dft", "known_error": "In our tests on 21 metals, its reflectance near 633 nm missed the measured one by 4 percentage points in the median, but by 19 to 28 in copper, TiN and AuAl₂, and in an earlier test by 38 in VN."}, "notes": ["The spectrum is that of independent particles, without local fields or spin–orbit coupling. The free electrons' damping isn't calculated, but taken as 0.1 eV. The transitions between bands are smeared by 0.1 eV, and their lifetimes, which would smooth peaks and dips, are left out.", "A reflectance is a flat surface's at normal incidence, and the colour is that of its mirror reflection in daylight. They and ε are means over polarisations. The film is free-standing and has that mean ε, and the sunlight is AM1.5G. The sphere is far smaller than the wavelength, and a value for a range is a mean over photon energy. The dip is the lowest clear local minimum from 390 to 750 nm, and its place is only rough.", "The lowest plasmon is taken as the first energy at which ε₁ rises through zero with an ε₂ under 2, or under 5 if that zero is sharp."], "caution": "The crystal's structure or ground state is in some doubt; see the notes after the results.", "structure": {"cell": {"a": 3.039, "b": 5.252, "c": 6.673}, "sites": [["Mg", "2a", 0, 0, 0], ["Al", "2c", 0.5, 0.5, 0], ["B", "8l", 0, 0.3334, 0.2509]], "relaxed_in": "r²SCAN", "starting_structure": "a calculated one from the Open Quantum Materials Database"}, "values": {"unscreened_plasma_energy_of_free_electrons_eV": 6.98, "least_unscreened_plasma_energy_over_polarisations_eV": 6.72, "polarisation_of_plasmon_and_onset": "none, as they are those of the mean ε", "lowest_plasmon_eV": null, "interband_onset_eV": null, "reflectance_percent": {"450 nm": 31, "550 nm": 51, "633 nm": 49, "650 nm": 52}, "permittivity_at_633_nm": {"ε1": -2.7, "ε2": 3.8}, "dip_in_reflectance": {"wavelength_nm": 610, "reflectance_percent": 47}, "interband_ε2": {"0.5 eV": 29, "0.75 eV": 15, "1 eV": 6.0, "1.25 eV": 3.8, "1.5 eV": 3.1, "2 eV": 3.3, "3 eV": 4.4, "5 eV": 7.1}, "plasmonic_quality_−ε1/ε2_at_633_nm": 0.7, "colour_CIELAB": {"L*": 75, "a*": -8, "b*": 21, "C*": 22}, "sunlight_absorbed_by_an_opaque_piece_percent": 34, "daylight_through_a_10_nm_film_percent": 55, "width_of_hyperbolic_range_eV": 0.0, "absorption_of_a_small_sphere_in_water_um2_per_um3": {"400 to 700 nm": 32, "700 to 1350 nm": 8.0}, "mean_interband_ε2_from_800_to_2500_nm": 11}, "ground_state": {"method": "r²SCAN", "program": "dft", "energy_above_hull_meV_per_atom": 29, "magnetic_order": "none"}, "notes_on_the_results": {"notes": ["The free electrons' plasma energy is 6.98 eV (6.7 along a, 6.8 along b and 7.4 along c). The mean ε₁ first rises through zero at 2.10 eV, but with an ε₂ of 4.6 that is too damped to count as a plasmon. With such a loss a zero counts only if its width is under a fifth of its energy, and this one's width is 0.54 eV. The mean ε has no plasmon up to 18 eV. By axis, the lowest plasmons are: none under 8 eV (a zero at 1.92 eV is too damped) along a, none under 8 eV (a zero at 1.95 eV is too damped) along b and 2.54 eV along c.", "Up to 8 eV, the mean ε₂ of the transitions between bands has local peaks of 35 at 0.6 eV and 7.4 at 2.4 eV. It is already over 1 at 0.3 eV, the lowest energy that is looked at, so no onset is given.", "At 633 nm, by axis, ε is 0.75 + 4.8i along a, 0.18 + 5.0i along b and −9.0 + 1.7i along c. Depending on the polarisation, it reflects 27% along a, 30% along b and 90% along c, a contrast of 62 points by the unrounded values.", "Between 0.5 and 5 eV, a small sphere of it in water absorbs with its most prominent peak at 2.29 eV, where its cross-section for each volume is 84 μm² per μm³ and ε is −3.5 + 1.1i for the polarisation that absorbs most. The sphere's plasmon needs ε₁ near −3.5 and a small ε₂.", "From 5.53 eV to 7.38 eV, ε₁ is negative for one polarisation and positive for another, and that is the widest of several such stretches. But to count as hyperbolic it has to be larger in size than ε₂ in both, and no such range is 0.05 eV wide. Within that stretch it comes nearest at 6.60 eV, where ε is 5.0 + 12i along a, 4.7 + 12i along b and −3.2 + 8.1i along c.", "The remaining notes are on the crystal's structure and ground state.", "The crystal lies 29 meV per atom above another structure of this formula, one from the Materials Project in space group P6/mmm."]}, "run_times": {"this_property": ["r²SCAN single point with independent-particle optics (6 atoms, 1,152 k-points, 34 bands, k·p interpolation between the k-points): 28 s on 4 vCPUs (AMD EPYC)."]}}